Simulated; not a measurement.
{"formula": "C11H12ClO4P", "space_group": "P-1", "property": "band gap", "method": {"name": "HSE06, without phonons or spin–orbit coupling, but for the values that name the coupling", "program": "dft", "known_error": ""}, "notes": ["Coordinates of k are in the reciprocal axes of the conventional cell."], "caution": "The crystal's structure or ground state is in some doubt; see the notes after the results.", "structure": {"cell": {"a": 7.172, "b": 7.74, "c": 10.895, "alpha": 80.62, "beta": 71.45, "gamma": 87.9}, "sites": [["C", "2i", 0.0384, 0.1345, 0.24], ["C", "2i", 0.0627, 0.681, 0.1007], ["C", "2i", 0.064, 0.495, 0.1507], ["C", "2i", 0.1041, 0.2345, 0.8947], ["C", "2i", 0.1186, 0.5942, 0.804], ["C", "2i", 0.1318, 0.7731, 0.7591], ["C", "2i", 0.2009, 0.6719, 0.4272], ["C", "2i", 0.2209, 0.2197, 0.1959], ["C", "2i", 0.2324, 0.3991, 0.1521], ["C", "2i", 0.2973, 0.3271, 0.8299], ["C", "2i", 0.3044, 0.2248, 0.477], ["H", "2i", 0.0277, -0.0059, 0.2734], ["H", "2i", 0.1083, 0.0966, 0.9322], ["H", "2i", 0.1511, 0.6305, 0.3515], ["H", "2i", 0.1187, 0.602, 0.5235], ["H", "2i", 0.1835, 0.8127, 0.4252], ["H", "2i", 0.1749, 0.2541, 0.4467], ["H", "2i", 0.2736, 0.8394, 0.7283], ["H", "2i", 0.352, 0.1467, 0.198], ["H", "2i", 0.3741, 0.4662, 0.1175], ["H", "2i", 0.394, 0.2928, 0.8902], ["H", "2i", 0.3312, 0.0846, 0.4861], ["H", "2i", 0.4307, 0.2971, 0.4055], ["P", "2i", 0.4215, 0.2435, 0.6764], ["O", "2i", 0.289, 0.5141, 0.8097], ["O", "2i", 0.2635, 0.2824, 0.603], ["O", "2i", 0.4034, 0.6257, 0.4071], ["O", "2i", 0.4807, 0.0599, 0.7001], ["Cl", "2i", 0.2863, 0.7935, 0.0309]], "relaxed_in": "r²SCAN+rVV10", "starting_structure": "a measured one from the Crystallography Open Database"}, "values": {"band_gap_eV": 3.53, "gap_type": "direct", "valence_top_at": "zone-boundary point k = (0, 0, 0.5)", "conduction_bottom_at": "zone-boundary point k = (0, 0, 0.5)", "least_direct_gap_eV": 3.53, "band_gap_with_spin_orbit_eV": 3.53}, "ground_state": {"method": "r²SCAN+rVV10", "program": "dft", "energy_above_hull_meV_per_atom": 237, "band_gap_eV": 2.72, "magnetic_order": "none"}, "notes_on_the_results": {"notes": ["The conduction bands are as low at Γ, to within 0.01 eV.", "Spin–orbit coupling doesn't change the gap in r²SCAN on this structure, and so is taken not to change HSE06's.", "The remaining notes are on the crystal's structure and ground state.", "The crystal's relaxation moved far from the starting structure.", "Its volume ends 7% smaller than in the measured structure from which it began. The calculation leaves out thermal and zero-point expansion."]}, "run_times": {"this_property": ["HSE06 single point with band energies (58 atoms, 18 k-points, bands at 7 k-points): 74 s on 32 vCPUs (Intel Xeon).", "r²SCAN single point, 2 runs (58 atoms): 12 s (18 k-points) and 35 s (84 k-points) on 16 vCPUs (Intel Xeon).", "r²SCAN single point with band energies, 2 runs (58 atoms, 18 k-points): 17 s (bands at 37 k-points) and 48 s (bands at 107 k-points) on 16 vCPUs (Intel Xeon).", "r²SCAN+SOC single point with band energies (58 atoms, 18 k-points, with a search for the band edges over many further k-points): 41 s on 16 vCPUs (Intel Xeon).", "Together these used 80 vCPU-minutes.", "Of these, the runs added for a study of the band edges with spin–orbit coupling (methods run: r²SCAN, r²SCAN+SOC) used 41 vCPU-minutes.", "A calculation may also rest on runs that weren't added for it."]}}